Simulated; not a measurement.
{"formula": "NiAuGa", "space_group": "C2/m", "property": "Bader charges", "method": {"name": "r²SCAN, with Bader's analysis of the density", "program": "our DFT code", "known_error": "In our tests on over 100 crystals, our DFT code's and VASP's mean charges of an element differed by 0.01 e in the median, and by about 0.3 e at most, in perchlorates, where our DFT code's match a calculation with all the electrons."}, "notes": ["A Bader charge is not an oxidation state: in a salt it's usually smaller, and in an alloy it also counts how the atoms share the space.", "Our own script averages the atoms' charges, and gives any maximum of the density on a bond between two like atoms of a non-metal or metalloid to those atoms.", "Electrons between the atoms, as in an electride, count as an atom's unless the density has a maximum there.", "The values leave out spin–orbit coupling."], "values": {"mean_charges_e": {"Ni": -0.06, "Au": -0.5, "Ga": 0.55}, "mean_basin_volumes_Å3": {"Ni": 11.5, "Au": 20.1, "Ga": 11.9}}, "structure": {"cell": {"a": 5.318, "b": 5.34, "c": 6.151, "beta": 95.45}, "sites": [["Ni", "4g", 0, 0.2486, 0], ["Au", "4i", 0.2854, 0, 0.3346], ["Ga", "4i", 0.2224, 0, 0.7487]], "relaxed_in": "r²SCAN", "starting_structure": "a calculated one from the Alexandria database"}, "ground_state": {"method": "r²SCAN", "program": "our DFT code", "energy_above_hull_meV_per_atom": 51, "magnetic_order": "none"}, "run_times": {"this_property": ["Our DFT code, r²SCAN single point with Bader charges (6 atoms, 1,014 k-points): 37 s on 4 vCPUs (AMD EPYC)."]}}